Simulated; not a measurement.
{"formula": "AuSn2Sb", "space_group": "R3m", "property": "band gap", "method": {"name": "HSE06, without phonons or spin–orbit coupling, but for the values that name the coupling", "program": "dft", "known_error": "In our tests HSE06 closed several narrow gaps, of up to 0.3 eV, and an optical one of 0.75 eV. A zero can also be false where the real crystal has a lower symmetry."}, "caution": "The crystal's structure or ground state is in some doubt; see the notes after the results.", "values": {"band_gap_eV": 0.0, "band_gap_with_spin_orbit_eV": 0.0}, "structure": {"cell": {"a": 4.271, "c": 24.04}, "sites": [["Au", "3a", 0, 0, 0], ["Sn", "3a", 0, 0, 0.1114], ["Sn", "3a", 0, 0, 0.6235], ["Sb", "3a", 0, 0, 0.5031]], "relaxed_in": "r²SCAN+rVV10", "starting_structure": "a calculated one from the Alexandria database"}, "ground_state": {"method": "r²SCAN+rVV10", "program": "dft", "energy_above_hull_meV_per_atom": 139, "band_gap_eV": 0.0, "band_gap_with_spin_orbit_eV": 0.0, "magnetic_order": "none"}, "notes_on_the_results": {"notes": ["When HSE06 is made self-consistent with spin–orbit coupling, there is still no gap.", "The remaining notes are on the crystal's structure and ground state.", "Another structure of this formula, one from Alexandria in space group R-3m, lies 98 meV per atom below the crystal."]}, "run_times": {"this_property": ["HSE06 single point with band energies (4 atoms, 196 k-points, bands at 4 k-points): 66 s on 16 vCPUs (Intel Xeon).", "r²SCAN+SOC single point with band energies (4 atoms, 256 k-points, with a search for the band edges over many further k-points): 10 s on 16 vCPUs (Intel Xeon).", "HSE06+SOC single point with band energies (4 atoms, 196 k-points, bands at 5 k-points): 6.1 min on 16 vCPUs (Intel Xeon).", "r²SCAN single point, 2 runs (4 atoms): 16 s (81 k-points) and 84 s (2,048 k-points) on 4 vCPUs (Intel Xeon).", "r²SCAN single point with band energies (4 atoms, 392 k-points, bands at 229 k-points): 61 s on 4 vCPUs (Intel Xeon).", "Together these used 2.1 vCPU-hours."]}}